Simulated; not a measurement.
{"formula": "LaZnPO", "space_group": "R-3m", "property": "lattice thermal conductivity", "of": {"temperature_K": 600}, "method": {"name": "the phonons' Boltzmann equation with three-phonon, four-phonon and isotope scattering, and wave-like tunnelling between branches, on forces from r²SCAN", "program": "The DFT code, phono3py 4.13 and FourPhonon 1.3, with our own scripts for the force constants", "known_error": "In our test of r²SCAN near 300 K on 7 crystals with such strongly damped phonons, it was typically a factor of 1.4 from the measured value, and mostly too low."}, "notes": ["The crystal is taken as perfectly ordered, and any mixing of its elements on one kind of site, as in a solid solution, would usually lower the conductivity, and greatly if their masses differ widely.", "The conductivity is a mean over directions, for the perfect lattice as it is at 0 K, whether or not that survives to this temperature.", "The force constants were fitted to the forces in 108 randomly displaced supercells, with Born charges found by perturbation theory with r²SCAN.", "The strongest bonds set the cubic forces' share, which says little of a loosely held atom.", "The carriers' medians are weighted by the heat that each mode carries, and that of the free path needn't be the product of the other two. These medians follow whichever modes still carry the heat, so more scattering can raise them.", "Branches are counted from the lowest at each wavevector.", "The phonons' mesh has 1,521 wavevectors, and a listed mode's share of the heat is that of all its equivalent wavevectors together. The modes nearest Γ also stand for the longer waves that the mesh misses, so their shares, and those of the lowest frequencies, depend on the mesh.", "Tunnelling between branches is in the conductivity, and is left out of the shares of the heat and of the medians.", "Wavevectors q are in the reciprocal axes of the conventional cell.", "The remaining notes are on the crystal's structure and ground state.", "The gap in r²SCAN is typically 20 to 30% too narrow, by our tests."], "caution": "Some of these results are doubtful; see the notes after them.", "structure": {"cell": {"a": 4.029, "c": 31.559}, "sites": [["La", "6c", 0, 0, 0.1179], ["Zn", "6c", 0, 0, 0.3042], ["P", "6c", 0, 0, 0.3842], ["O", "6c", 0, 0, 0.1948]], "relaxed_in": "r²SCAN", "starting_structure": "a calculated one from the Alexandria database"}, "values": {"conductivity_W_per_m_K": 4.3, "conductivity_by_axis_W_per_m_K": {"a": 4.9, "b": 4.9, "c": 3.0}, "isotopically_pure_conductivity_W_per_m_K": 4.3, "conductivity_in_100_nm_grains_W_per_m_K": 2.9, "conductivity_by_axis_within_one_100_nm_grain_W_per_m_K": {"a": 3.4, "b": 3.4, "c": 1.7}, "frequency_below_which_heat_is_carried_in_100_nm_grains_cm-1": {"50%": 72, "90%": 133}, "percent_of_heat_by_the_lowest_three_branches_in_100_nm_grains": 67, "lattice_thermal_diffusivity_mm2_per_s": 2.0, "isochoric_heat_capacity_MJ_per_m3_K": 2.18, "heat_carriers": {"median_free_path_nm": 39, "median_speed_km_per_s": 2.8, "median_lifetime_ps": 12, "percent_of_heat_capacity_that_carries_half_the_heat": 0.72}, "frequency_below_which_heat_is_carried_cm-1": {"50%": 52, "90%": 118}, "percent_of_heat_by_frequency_cm-1": {"0 to 20": 6, "20 to 40": 21, "40 to 60": 29, "60 to 80": 16, "80 to 100": 12, "100 to 120": 6, "120 to 140": 4, "140 to 160": 2, "over 160": 3}, "percent_of_heat_by_branch": {"1": 28, "2": 24, "3": 26, "4": 3, "5": 5, "6": 2, "7 to 24": 13}, "modes_that_carry_the_most_heat": [{"branch": 3, "at": "q = (0, 1/13, 1/3)", "equivalent_wavevectors": 6, "frequency_cm-1": 44, "speed_km_per_s": 5.3, "lifetime_ps": 35, "percent_of_heat": 4.9}, {"branch": 3, "at": "q = (1/13, 0, 0)", "equivalent_wavevectors": 6, "frequency_cm-1": 41, "speed_km_per_s": 5.5, "lifetime_ps": 27, "percent_of_heat": 4.7}, {"branch": 3, "at": "q = (0, 0, 1/3)", "equivalent_wavevectors": 2, "frequency_cm-1": 20, "speed_km_per_s": 5.5, "lifetime_ps": 110, "percent_of_heat": 2.6}, {"branch": 2, "at": "q = (1/13, 0, 0)", "equivalent_wavevectors": 6, "frequency_cm-1": 22, "speed_km_per_s": 2.9, "lifetime_ps": 50, "percent_of_heat": 2.6}, {"branch": 1, "at": "q = (1/13, 0, 0)", "equivalent_wavevectors": 6, "frequency_cm-1": 22, "speed_km_per_s": 3.0, "lifetime_ps": 48, "percent_of_heat": 2.5}, {"branch": 1, "at": "q = (1/13, 0, 1/3)", "equivalent_wavevectors": 6, "frequency_cm-1": 24, "speed_km_per_s": 2.8, "lifetime_ps": 63, "percent_of_heat": 2.5}, {"branch": 3, "at": "q = (1/13, 0, 1/3)", "equivalent_wavevectors": 6, "frequency_cm-1": 44, "speed_km_per_s": 5.3, "lifetime_ps": 17, "percent_of_heat": 2.4}, {"branch": 2, "at": "q = (1/13, 0, 1/3)", "equivalent_wavevectors": 6, "frequency_cm-1": 25, "speed_km_per_s": 3.0, "lifetime_ps": 46, "percent_of_heat": 2.1}], "heat_capacity_weighted_anharmonic_linewidth_percent_of_frequency": 5.0, "cubic_forces_at_classical_thermal_displacements_percent_of_harmonic": 25, "four_phonon_percent_of_heat_carrying_phonons_scattering": 11, "tunnelling_percent_of_conductivity": 6}, "ground_state": {"method": "r²SCAN", "program": "dft", "energy_above_hull_meV_per_atom": 0, "magnetic_order": "none"}, "notes_on_the_results": {"notes": ["The conductivity would be 12% higher without four-phonon scattering, and 1% lower in the relaxation-time approximation.", "Our own correction for the longest sound waves, which phono3py's mesh samples poorly, gives 10% of the conductivity.", "The grains' walls are taken to scatter every phonon. The conductivity in grains includes 0.25 W/(m K) of tunnelling, which was calculated again with the walls' scattering added to the modes' widths. The values by axis within one grain include tunnelling.", "Tunnelling isn't calculated again for the mean values without four-phonon scattering and with one isotope of each element, but is held at 0.25 W/(m K).", "By the fitted force constants, the lowest optical mode at Γ is 73 cm⁻¹, moving the atoms mostly perpendicular to c, with 51% of its kinetic energy on Zn, 28% on La and 21% on P; and the lowest mode of the waves that double the cell, at q = (0, 0, 3/2), is 36 cm⁻¹, moving the atoms mostly perpendicular to c, with 71% of its kinetic energy on La and 14% on Zn. Under 40 cm⁻¹ the fit can be off by tens of cm⁻¹, and can hide a weak instability. A mode can be low because its atoms are heavy, so these shares needn't show which atom is held most loosely.", "At 600 K its phonons are strongly damped. Heat then also shifts their frequencies, which is left out, and can change the value by a third or more.", "A separate calculation of its harmonic spectrum, by frozen waves, found no imaginary mode at its own wavevectors."]}, "run_times": {"this_property": ["Drawing of randomly displaced supercells: 1 s on 4 vCPUs (AMD EPYC).", "r²SCAN single point, 80 runs: from 9 s (24 atoms, 18 k-points) to 42 s (40 atoms, 8 k-points) on 4 vCPUs, summing to 31 min.", "r²SCAN single point, 32 runs: from 8 s (32 atoms, 16 k-points) to 30 s (40 atoms, 12 k-points) on 16 vCPUs, summing to 6.8 min.", "r²SCAN DFPT permittivity and Born charges with their ground state (8 atoms, 169 k-points, further k-points of its own for the field's response): 21 s on 16 vCPUs (AMD EPYC).", "phono3py and FourPhonon, phonon Boltzmann transport with three-phonon scattering and randomly sampled four-phonon processes, after a fit of force constants to given forces (8 atoms, 1,521 three-phonon q-points): 2.7 min on 16 vCPUs (Intel Xeon).", "Together these used 4.7 vCPU-hours."]}}